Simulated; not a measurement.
{"material": "TiSi on InAlP₂(001)", "family": "semiconductors under one contact", "design": {"semiconductor": "InAlP2", "face": "(001)", "contact": "TiSi"}, "name": "TiSi on InAlP₂(001)", "semiconductor": "InAlP2", "semiconductor_face": "(001)", "contact": "TiSi", "contact_structure": "FeB type", "contact_space_group": "Pnma", "spin": "none, so any magnetic order is left out", "terminating_element": null, "segregated_element": null, "method": "Periodic cells of alternating semiconductor and contact, each with two interfaces and its own orientation of the contact, which takes the strain. The learned potential PET-MAD chose each cell's endings and arrangement. Our DFT code then relaxed all but the semiconductor's middle in r²SCAN (PAW, 480 eV). A barrier joins r²SCAN's Fermi level to the bulk's HSE06 band edges through the electrostatic potential in that middle, with spin–orbit coupling in the valence edge. It and the interface energy are means of the cell's two interfaces. The interface energy is against the bulk semiconductor and the strained contact, whose strain energy is the learned potential's, at the chemical potentials given, which are in the middle of any range that is left free, and against the pure element for any added atoms. That with no reservoir has each cell at the potentials that favour it least, of those that the two crystals allow with the difference between the two mixed elements held as given. A relaxation has settled once its forces are under 0.12 eV/Å and the next step promises under 0.03 eV, or once they are under 0.35 eV/Å and two steps have gained under 0.03 eV.", "check_against_measurements": {"summary": "The calculated electron barriers were compared with 84 published values, for cleanly laid metals and a few silicides on 16 semiconductors, and their difference between two semiconductors under one contact was 0.42 eV off (root mean square), or 0.38 eV without two partly finished cases. Diamond, SiC, GaN and ZnO were then set aside, as their barriers had been 0.6 to 1.2 eV off in separate checks of changing the contact, and on the other eleven it was 0.30 eV off, against 0.58 eV for predicting none, with barriers that were 0.16 eV too low on average, and nearly 0.4 eV on ZnS, ZnTe and CdTe. The difference between two contacts on one III–V crystal was worse than predicting none, and so was that between two nitrides or other such compounds on Si or Ge. On Ge, counting a later comparison, six of the seven contacts that were calculated under 0.35 eV measure 0.49 to 0.60. The ordered alloys, InAs, GaSb, AlSb, AlP, BP, BAs, BeTe, CdSe, the polar faces of CdS, compound contacts on any of these but Si and Ge, hole barriers, interface energies and the effect of changing the face are unchecked.", "properties": {"electron barrier": {"bar": "missed, with an error in a change of 0.42 eV, against a bar of 0.40 and 1.50 for predicting no change, once two partly finished cases are counted", "least_change_taken_as_resolved": "0.45 eV"}}, "failed": {"a barrier's change between two contacts on one III–V crystal": "an error in a change of 0.22 eV, against a bar of 0.40 and 0.17 for predicting no change", "a barrier's change between two nitrides or other such compounds on Si or Ge": "an error in a change of 0.36 eV, against a bar of 0.40 and 0.26 for predicting no change"}}, "notes": ["with one cell, the barrier is that of the arrangement found, and another search could give a different one", "every interface is clean and at 0 K; the search lets the outer 3 to 4 Å of each crystal mix, which for a reactive metal can take up most or all of the contact, as that may be only 11 Å thick", "the search is short and can miss the lowest arrangement, and the barriers have no image lowering or band bending", "the k-mesh is shifted to leave out the zone's centre, so states at a band's very edge aren't sampled; a negative barrier means that the Fermi level lies in the band, and its size is rough", "VASP supplied the band edges' small steps from the k-mesh to the true extrema, and the spin–orbit shift", "the two mixed elements' chemical potentials differ as the energies of formation of InP and AlP do, or as nearly as the contact allows", "InAlP₂ is an ordered crystal, which stands for the alloy with equal parts"], "caution": "Some of these results are doubtful; see the notes after them.", "electron_barrier_eV": 0.84, "hole_barrier_eV": 1.39, "hse06_band_gap_eV": 2.23, "interface_energy_J_per_m2": 0.54, "interface_energy_with_no_reservoir_J_per_m2": 1.52, "values_are": "means over the cells", "cells_without_a_result": 0, "barrier_standard_error_eV": 0.14, "barrier_standard_error_is": "from the 0.14 eV by which such a contact's cells usually scatter", "chemical_potentials_against_the_elements_eV": {"In": -0.36, "Al": -1.1, "P": -0.36, "Ti": -0.8, "Si": -0.8}, "cells": [{"contact_face": "(011)", "contact_strains_percent": [2.8, -2.5], "area_angstrom2": 80.5, "formula": "Al20In20P45Si32Ti42", "electron_barrier_eV": 0.84, "hole_barrier_eV": 1.39, "interface_energy_J_per_m2": 0.54, "k_mesh": [4, 4, 1], "largest_force_eV_per_angstrom": 0.085, "relaxation_settled": true, "thickest_mixed_layer_angstrom": 0.5, "contact_atoms": 74, "contact_atoms_over_3.6_angstrom_from_the_semiconductors": 47, "structure_from_the_learned_potential": {"lattice_angstrom": [[4.012, 8.024, 0.0], [-8.024, 4.012, 0.0], [-3.551, 2.691, 37.77]], "species": ["Ti", "Ti", "Ti", "Ti", "Si", "Si", "Si", "Si", "Si", "Si", "Si", "Si", "Ti", "Ti", "Ti", "Ti", "Ti", "Ti", "Ti", "Ti", "P", "P", "P", "P", "P", "In", "In", "In", "In", "In", "P", "P", "P", "P", "P", "Al", "Al", "Al", "Al", "Al", "P", "P", "P", "P", "P", "In", "In", "In", "In", "In", "P", "P", "P", "P", "P", "Al", "Al", "Al", "Al", "Al", "P", "P", "P", "P", "P", "In", "In", "In", "In", "In", "P", "P", "P", "P", "P", "Al", "Al", "Al", "Al", "Al", "P", "P", "P", "P", "P", "In", "In", "In", "In", "In", "P", "P", "P", "P", "P", "Al", "Al", "Al", "Al", "Al", "Ti", "P", "Ti", "P", "P", "P", "P", "Ti", "Ti", "Ti", "Ti", "Ti", "Ti", "Ti", "Ti", "Si", "Si", "Si", "Si", "Si", "Si", "Si", "Si", "Ti", "Ti", "Ti", "Ti", "Ti", "Ti", "Ti", "Ti", "Si", "Si", "Si", "Si", "Si", "Si", "Si", "Si", "Ti", "Ti", "Ti", "Ti", "Ti", "Ti", "Ti", "Ti", "Si", "Si", "Si", "Si", "Si", "Si", "Si", "Si", "Ti", "Ti", "Ti", "Ti"], "cartesian_positions_angstrom": [[-3.728, 5.617, -15.602], [-0.36, 5.733, -15.601], [2.308, 7.605, -15.572], [-6.4, 3.704, -15.568], [2.03, 4.995, -14.87], [-2.191, 7.617, -14.856], [-0.188, 1.587, -14.832], [-4.016, 2.956, -14.83], [-2.025, 4.257, -14.332], [-4.037, 10.211, -14.114], [-5.905, 5.842, -14.096], [0.102, 7.832, -14.076], [0.28, 3.66, -13.39], [-2.307, 1.719, -13.366], [-1.684, 9.64, -13.32], [-4.34, 7.752, -13.305], [-4.182, 4.44, -12.858], [1.706, 6.358, -12.813], [-7.609, 4.256, -12.812], [-1.626, 6.253, -12.815], [-1.873, 3.886, -11.936], [1.896, 4.116, -11.538], [-2.547, 8.085, -11.511], [2.444, 8.215, -11.398], [-5.818, 3.73, -11.283], [-6.003, 6.054, -9.968], [-1.987, 5.968, -9.911], [-1.979, 2.217, -9.852], [1.986, 6.08, -9.824], [-2.053, 9.826, -9.692], [-4.014, 6.012, -8.349], [0.051, 2.046, -8.318], [-0.018, 6.047, -8.279], [0.037, 9.993, -8.281], [-4.077, 10.03, -8.231], [-4.025, 4.015, -7.02], [0.015, 4.027, -6.995], [0.007, 0.039, -7.001], [-4.029, 7.997, -6.988], [0.023, 8.023, -6.957], [-6.013, 4.015, -5.707], [2.004, 4.006, -5.688], [2.028, 8.025, -5.688], [-2.009, 4.012, -5.721], [-2.009, 8.024, -5.705], [-2.006, 10.03, -4.14], [-6.018, 6.018, -4.14], [2.006, 6.018, -4.14], [-2.006, 2.006, -4.14], [-2.006, 6.018, -4.14], [0.0, 10.03, -2.588], [-4.012, 6.018, -2.588], [-4.012, 10.03, -2.588], [0.0, 2.006, -2.588], [0.0, 6.018, -2.588], [-4.012, 4.012, -1.294], [-4.012, 8.024, -1.294], [0.0, 0.0, -1.294], [0.0, 4.012, -1.294], [0.0, 8.024, -1.294], [-6.018, 4.012, 0.0], [2.006, 4.012, 0.0], [2.006, 8.024, 0.0], [-2.006, 4.012, 0.0], [-2.006, 8.024, 0.0], [-2.006, 10.03, 1.552], [-6.018, 6.018, 1.552], [2.006, 6.018, 1.552], [-2.006, 2.006, 1.552], [-2.006, 6.018, 1.552], [0.0, 10.03, 3.104], [-4.012, 6.018, 3.104], [-4.012, 10.03, 3.104], [0.0, 2.006, 3.104], [0.0, 6.018, 3.104], [-4.012, 4.012, 4.398], [-4.012, 8.024, 4.398], [0.0, 0.0, 4.398], [0.0, 4.012, 4.398], [0.0, 8.024, 4.398], [-6.02, 4.002, 5.699], [1.998, 3.937, 5.679], [1.999, 8.055, 5.709], [-1.991, 3.995, 5.707], [-2.005, 8.05, 5.716], [1.994, 5.97, 7.13], [-2.009, 6.015, 7.225], [-1.979, 10.057, 7.295], [-5.976, 5.981, 7.291], [-2.007, 2.023, 7.322], [0.042, 1.896, 8.784], [0.038, 6.28, 8.75], [-4.131, 9.766, 8.796], [-3.949, 5.97, 8.835], [-4.014, 2.301, 8.882], [-3.992, 11.838, 9.798], [0.008, 8.304, 10.001], [-3.827, 7.87, 10.203], [-3.97, 4.2, 10.443], [-0.451, 5.646, 10.941], [2.176, 5.971, 11.141], [2.075, 8.552, 11.272], [0.092, 2.151, 11.296], [-6.205, 3.723, 11.3], [-1.722, 3.769, 11.396], [-5.866, 7.574, 11.457], [-1.891, 8.016, 11.627], [3.805, 7.614, 12.748], [0.389, 7.493, 12.757], [-5.468, 5.544, 12.762], [-2.442, 5.651, 12.804], [-4.19, 8.278, 13.244], [0.416, 4.242, 13.244], [-1.586, 10.151, 13.262], [-2.187, 2.217, 13.312], [2.066, 6.081, 13.958], [0.198, 1.706, 13.976], [-4.015, 4.005, 14.09], [-1.858, 7.666, 14.226], [0.114, 8.935, 14.766], [-3.668, 10.292, 14.769], [-1.716, 4.293, 14.794], [-5.905, 6.932, 14.79], [2.532, 8.211, 15.47], [-0.147, 6.281, 15.504], [-6.212, 4.299, 15.51], [-3.523, 6.176, 15.527], [-2.111, 9.0, 16.338], [-0.128, 2.951, 16.258], [-3.43, 2.882, 16.321], [-5.438, 8.924, 16.269], [-5.76, 6.307, 17.068], [0.281, 8.297, 17.056], [-1.925, 4.868, 17.074], [-3.938, 10.896, 17.054], [-1.757, 1.533, 17.683], [-3.784, 7.569, 17.686], [-5.611, 3.052, 17.692], [0.414, 5.022, 17.682], [-1.386, 6.919, 18.492], [-7.405, 4.91, 18.5], [-4.091, 4.988, 18.505], [1.928, 6.985, 18.49], [-0.022, 9.679, 19.185], [-6.047, 7.676, 19.199], [-1.339, 3.585, 19.2], [-3.352, 9.611, 19.191], [-3.655, 7.034, 20.005], [-1.649, 1.012, 20.009], [0.175, 5.549, 19.997], [-5.84, 3.516, 20.007], [0.321, 2.273, 20.634], [-1.68, 8.301, 20.619], [-3.496, 3.693, 20.635], [2.512, 5.716, 20.626], [0.706, 7.624, 21.398], [-5.31, 5.582, 21.369], [-1.998, 5.675, 21.403], [-4.001, 11.694, 21.413]]}, "structure_relaxed_in_r2scan": {"lattice_angstrom": [[4.012, 8.024, 0.0], [-8.024, 4.012, 0.0], [-3.528, 2.7, 37.774]], "species": ["Ti", "Ti", "Ti", "Ti", "Si", "Si", "Si", "Si", "Si", "Si", "Si", "Si", "Ti", "Ti", "Ti", "Ti", "Ti", "Ti", "Ti", "Ti", "P", "P", "P", "P", "P", "In", "In", "In", "In", "In", "P", "P", "P", "P", "P", "Al", "Al", "Al", "Al", "Al", "P", "P", "P", "P", "P", "In", "In", "In", "In", "In", "P", "P", "P", "P", "P", "Al", "Al", "Al", "Al", "Al", "P", "P", "P", "P", "P", "In", "In", "In", "In", "In", "P", "P", "P", "P", "P", "Al", "Al", "Al", "Al", "Al", "P", "P", "P", "P", "P", "In", "In", "In", "In", "In", "P", "P", "P", "P", "P", "Al", "Al", "Al", "Al", "Al", "Ti", "P", "Ti", "P", "P", "P", "P", "Ti", "Ti", "Ti", "Ti", "Ti", "Ti", "Ti", "Ti", "Si", "Si", "Si", "Si", "Si", "Si", "Si", "Si", "Ti", "Ti", "Ti", "Ti", "Ti", "Ti", "Ti", "Ti", "Si", "Si", "Si", "Si", "Si", "Si", "Si", "Si", "Ti", "Ti", "Ti", "Ti", "Ti", "Ti", "Ti", "Ti", "Si", "Si", "Si", "Si", "Si", "Si", "Si", "Si", "Ti", "Ti", "Ti", "Ti"], "cartesian_positions_angstrom": [[-3.733, 5.62, -15.614], [-0.364, 5.709, -15.619], [2.308, 7.609, -15.589], [-6.404, 3.702, -15.592], [2.008, 4.999, -14.87], [-2.195, 7.585, -14.852], [-0.193, 1.575, -14.835], [-4.037, 2.956, -14.83], [-2.045, 4.253, -14.316], [-4.05, 10.21, -14.149], [-5.92, 5.826, -14.102], [0.09, 7.826, -14.111], [0.268, 3.679, -13.426], [-2.309, 1.717, -13.39], [-1.695, 9.609, -13.311], [-4.349, 7.755, -13.304], [-4.205, 4.446, -12.852], [1.71, 6.395, -12.81], [-7.598, 4.226, -12.813], [-1.626, 6.251, -12.797], [-1.878, 3.868, -11.93], [1.896, 4.114, -11.548], [-2.553, 8.104, -11.514], [2.437, 8.251, -11.402], [-5.816, 3.726, -11.254], [-5.995, 6.063, -9.954], [-1.956, 5.962, -9.932], [-1.975, 2.23, -9.83], [2.003, 6.079, -9.846], [-2.062, 9.806, -9.675], [-3.988, 6.012, -8.36], [0.063, 2.043, -8.302], [0.005, 6.044, -8.278], [0.03, 9.993, -8.266], [-4.083, 10.031, -8.215], [-4.021, 4.016, -7.022], [0.023, 4.027, -6.991], [0.01, 0.037, -6.99], [-4.022, 7.99, -6.99], [0.025, 8.014, -6.954], [-6.008, 4.015, -5.697], [2.01, 4.007, -5.678], [2.028, 8.028, -5.677], [-2.008, 4.013, -5.712], [-2.007, 8.024, -5.696], [-2.006, 10.03, -4.14], [-6.018, 6.018, -4.14], [2.006, 6.018, -4.14], [-2.006, 2.006, -4.14], [-2.006, 6.018, -4.14], [0.0, 10.03, -2.588], [-4.012, 6.018, -2.588], [-4.012, 10.03, -2.588], [0.0, 2.006, -2.588], [0.0, 6.018, -2.588], [-4.012, 4.012, -1.294], [-4.012, 8.024, -1.294], [0.0, 0.0, -1.294], [0.0, 4.012, -1.294], [0.0, 8.024, -1.294], [-6.018, 4.012, 0.0], [2.006, 4.012, 0.0], [2.006, 8.024, 0.0], [-2.006, 4.012, 0.0], [-2.006, 8.024, 0.0], [-2.006, 10.03, 1.552], [-6.018, 6.018, 1.552], [2.006, 6.018, 1.552], [-2.006, 2.006, 1.552], [-2.006, 6.018, 1.552], [0.0, 10.03, 3.104], [-4.012, 6.018, 3.104], [-4.012, 10.03, 3.104], [0.0, 2.006, 3.104], [0.0, 6.018, 3.104], [-4.012, 4.012, 4.398], [-4.012, 8.024, 4.398], [0.0, 0.0, 4.398], [0.0, 4.012, 4.398], [0.0, 8.024, 4.398], [-6.018, 4.012, 5.698], [1.995, 3.958, 5.677], [2.0, 8.053, 5.708], [-1.996, 3.99, 5.699], [-2.007, 8.069, 5.709], [1.981, 5.98, 7.159], [-2.027, 6.023, 7.201], [-1.969, 10.07, 7.308], [-5.978, 5.997, 7.288], [-2.024, 2.022, 7.332], [0.038, 1.886, 8.771], [-0.008, 6.309, 8.734], [-4.12, 9.757, 8.799], [-3.95, 6.004, 8.819], [-4.021, 2.317, 8.906], [-4.027, 11.832, 9.803], [0.01, 8.304, 10.028], [-3.843, 7.86, 10.245], [-3.994, 4.269, 10.456], [-0.333, 5.536, 10.903], [2.254, 5.952, 11.153], [2.059, 8.558, 11.267], [0.11, 2.142, 11.282], [-6.223, 3.735, 11.287], [-1.691, 3.749, 11.415], [-5.877, 7.575, 11.485], [-1.93, 8.059, 11.667], [3.779, 7.615, 12.721], [0.349, 7.478, 12.716], [-5.457, 5.534, 12.741], [-2.44, 5.645, 12.73], [-4.198, 8.29, 13.25], [0.42, 4.228, 13.267], [-1.583, 10.16, 13.247], [-2.178, 2.209, 13.327], [2.057, 6.092, 13.954], [0.208, 1.675, 14.001], [-4.006, 3.996, 14.08], [-1.862, 7.646, 14.186], [0.123, 8.904, 14.751], [-3.668, 10.315, 14.757], [-1.722, 4.312, 14.768], [-5.902, 6.92, 14.78], [2.521, 8.208, 15.476], [-0.155, 6.264, 15.485], [-6.191, 4.282, 15.516], [-3.531, 6.184, 15.512], [-2.108, 8.986, 16.293], [-0.133, 2.952, 16.249], [-3.427, 2.874, 16.303], [-5.444, 8.93, 16.246], [-5.768, 6.318, 17.058], [0.28, 8.299, 17.047], [-1.925, 4.847, 17.06], [-3.931, 10.88, 17.05], [-1.749, 1.532, 17.679], [-3.78, 7.573, 17.672], [-5.601, 3.036, 17.686], [0.419, 5.028, 17.672], [-1.392, 6.915, 18.467], [-7.406, 4.912, 18.488], [-4.092, 4.98, 18.48], [1.933, 6.977, 18.478], [-0.005, 9.677, 19.196], [-6.03, 7.678, 19.198], [-1.328, 3.589, 19.198], [-3.337, 9.61, 19.201], [-3.646, 7.028, 19.993], [-1.647, 1.006, 20.002], [0.18, 5.545, 19.986], [-5.832, 3.52, 19.998], [0.334, 2.266, 20.633], [-1.658, 8.281, 20.613], [-3.488, 3.717, 20.629], [2.521, 5.729, 20.624], [0.721, 7.613, 21.405], [-5.302, 5.592, 21.385], [-1.979, 5.68, 21.415], [-3.987, 11.704, 21.406]]}}], "notes_on_the_results": {"notes": ["in cell 1 the two interfaces together are rich in the semiconductor's anions, as the search could choose among a face's endings and add atoms; a real contact with fewer to draw on could have another barrier", "the search could add or remove atoms at the chemical potentials given, as if from a reservoir, and the interface energy includes what that gained; had the two crystals been their only source, with pure elements left over or the alloy's proportions shifted, the same cells would give 1.52 J/m², or less if those elements reacted in turn", "along (001) this ordered alloy is a stack of pure planes, and the search tried only three of each face's four endings, so which parent compound's layer meets the contact, and a surplus of up to a plane, may come from that limit or from only a slight preference"]}, "run_times": ["structure search with the learned potential PET-MAD, 2 runs (159 to 203 atoms): 813 to 2,101 s each on 16 vCPUs (AMD EPYC).", "r²SCAN relaxation in our DFT code (159 atoms): 104 s on 16 vCPUs (AMD EPYC).", "r²SCAN single point in our DFT code (159 atoms): 1,031 s on 16 vCPUs (AMD EPYC)."]}